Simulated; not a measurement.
{"formula": "BiSbSe3", "space_group": "Pnma", "property": "Raman spectrum", "method": {"name": "harmonic modes at Γ, from force constants by displacements in r²SCAN+rVV10, and Born charges and Raman tensors by perturbation theory in r²SCAN, with Placzek's formula for a powder's areas at 532 nm and 300 K, off resonance", "program": "The DFT code, with our own scripts for the modes, their symmetries and their areas", "known_error": "In our tests on 40 insulators, half of 110 measured Raman lines were met within 1.4%, and nine in ten within 7%; the line of largest area was the one that is measured strongest in 8 of 10 crystals (whose spectra we took from memory), and no efficiency was set against a measured one."}, "notes": ["Strongest means of largest area. Widths aren't calculated, and a narrow line may stand taller.", "Only a few kinds of bond are examined in naming a mode's motion, so it may also stretch others.", "The vibrations are calculated without spin–orbit coupling, which can shift them with such heavy atoms.", "The remaining notes are on the crystal's structure and ground state.", "The ground state's band edges weren't searched for again with spin–orbit coupling, so its gap with that may be too wide. The ground state's two gaps alone don't show whether spin–orbit coupling has inverted the bands.", "Without spin–orbit coupling, the gap in r²SCAN+rVV10 of a compound of Pb, Bi or Po can be far wider than the real one, as it is in PbTe and Bi₂Te₃.", "With spin–orbit coupling a gap in r²SCAN+rVV10 is usually too narrow, unless the bands are inverted, so it needn't be nearer the real one than the gap without."], "caution": "Some of these results are doubtful; see the notes after them.", "values": {"lines_allowed_by_symmetry": 30, "strongest_line_cm-1": 162, "strongest_line_percent_of_area": 28, "strongest_line_efficiency_1e-9_per_cm_per_sr": 39000, "total_efficiency_1e-9_per_cm_per_sr": 140000, "lines": [{"frequency_cm-1": 32, "symmetry": "B2g", "area_percent_of_strongest": null, "kinetic_energy_and_motion": "Bi 65%, Se 26%"}, {"frequency_cm-1": 39, "symmetry": "Ag", "area_percent_of_strongest": null, "kinetic_energy_and_motion": "Bi 70%, Se 18%"}, {"frequency_cm-1": 42, "symmetry": "B1g", "area_percent_of_strongest": null, "kinetic_energy_and_motion": "Bi 63%, Se 24%"}, {"frequency_cm-1": 44, "symmetry": "B3g", "area_percent_of_strongest": null, "kinetic_energy_and_motion": "Bi 75%, Se 20%"}, {"frequency_cm-1": 51, "symmetry": "Ag", "area_percent_of_strongest": 9, "kinetic_energy_and_motion": "Sb 39%, Bi 31%, Se 30%"}, {"frequency_cm-1": 52, "symmetry": "B1g", "area_percent_of_strongest": 22, "kinetic_energy_and_motion": "Sb 69%, Bi 17%"}, {"frequency_cm-1": 53, "symmetry": "B3g", "area_percent_of_strongest": 19, "kinetic_energy_and_motion": "Sb 77%, Se 17%"}, {"frequency_cm-1": 60, "symmetry": "B2g", "area_percent_of_strongest": 2, "kinetic_energy_and_motion": "Sb 43%, Se 42%"}, {"frequency_cm-1": 67, "symmetry": "Ag", "area_percent_of_strongest": 11, "kinetic_energy_and_motion": "Se 51%, Sb 48%"}, {"frequency_cm-1": 76, "symmetry": "B2g", "area_percent_of_strongest": "<1", "kinetic_energy_and_motion": "Sb 47%, Se 40%"}, {"frequency_cm-1": 87, "symmetry": "B2g", "area_percent_of_strongest": "<1", "kinetic_energy_and_motion": "Se 43%, Bi 42%, Sb 15%"}, {"frequency_cm-1": 91, "symmetry": "Ag", "area_percent_of_strongest": 6, "kinetic_energy_and_motion": "Bi 41%, Se 41%, Sb 18%"}, {"frequency_cm-1": 99, "symmetry": "B2g", "area_percent_of_strongest": 19, "kinetic_energy_and_motion": "Se 79%, Bi 19%; stretches Bi–Se"}, {"frequency_cm-1": 104, "symmetry": "B1g", "area_percent_of_strongest": 1, "kinetic_energy_and_motion": "Se 91%; stretches Bi–Se and Sb–Se"}, {"frequency_cm-1": 104, "symmetry": "B3g", "area_percent_of_strongest": 2, "kinetic_energy_and_motion": "Se 88%; stretches Bi–Se and Sb–Se"}, {"frequency_cm-1": 112, "symmetry": "Ag", "area_percent_of_strongest": 4, "kinetic_energy_and_motion": "Se 85%; stretches Bi–Se"}, {"frequency_cm-1": 118, "symmetry": "Ag", "area_percent_of_strongest": 14, "kinetic_energy_and_motion": "Se 79%, Bi 18%; stretches Bi–Se"}, {"frequency_cm-1": 125, "symmetry": "B2g", "area_percent_of_strongest": "<1", "kinetic_energy_and_motion": "Se 82%; stretches Bi–Se"}, {"frequency_cm-1": 129, "symmetry": "B1g", "area_percent_of_strongest": 32, "kinetic_energy_and_motion": "Se 78%, Sb 16%; stretches Sb–Se"}, {"frequency_cm-1": 131, "symmetry": "B3g", "area_percent_of_strongest": 14, "kinetic_energy_and_motion": "Se 82%, Sb 15%; stretches Sb–Se"}, {"frequency_cm-1": 137, "symmetry": "B3g", "area_percent_of_strongest": 2, "kinetic_energy_and_motion": "Se 93%; stretches Bi–Se"}, {"frequency_cm-1": 138, "symmetry": "B1g", "area_percent_of_strongest": 8, "kinetic_energy_and_motion": "Se 94%; stretches Bi–Se"}, {"frequency_cm-1": 148, "symmetry": "Ag", "area_percent_of_strongest": 49, "kinetic_energy_and_motion": "Se 77%; stretches Bi–Se"}, {"frequency_cm-1": 159, "symmetry": "B2g", "area_percent_of_strongest": 2, "kinetic_energy_and_motion": "Se 93%; stretches Bi–Se"}, {"frequency_cm-1": 162, "symmetry": "Ag", "area_percent_of_strongest": 100, "kinetic_energy_and_motion": "Se 89%; stretches Bi–Se"}, {"frequency_cm-1": 172, "symmetry": "B2g", "area_percent_of_strongest": 5, "kinetic_energy_and_motion": "Se 76%; stretches Bi–Se"}, {"frequency_cm-1": 181, "symmetry": "Ag", "area_percent_of_strongest": 25, "kinetic_energy_and_motion": "Se 71%, Sb 27%; stretches Sb–Se"}, {"frequency_cm-1": 185, "symmetry": "B2g", "area_percent_of_strongest": "<1", "kinetic_energy_and_motion": "Se 68%, Sb 24%; stretches Sb–Se"}, {"frequency_cm-1": 194, "symmetry": "Ag", "area_percent_of_strongest": 4, "kinetic_energy_and_motion": "Se 58%, Sb 32%; stretches Sb–Se"}, {"frequency_cm-1": 198, "symmetry": "B2g", "area_percent_of_strongest": 3, "kinetic_energy_and_motion": "Se 52%, Sb 43%; stretches Sb–Se"}], "optical_modes_by_where_symmetry_allows_them": {"Raman": "10Ag + 5B1g + 10B2g + 5B3g", "infrared": "9B1u + 4B2u + 9B3u", "neither Raman nor infrared": "5Au"}, "mean_electronic_permittivity": 13.74}, "structure": {"cell": {"a": 10.868, "b": 4.076, "c": 13.413}, "sites": [["Bi", "4c", 0.163, 0.25, 0.0378], ["Sb", "4c", 0.0363, 0.25, 0.6367], ["Se", "4c", 0.1457, 0.25, 0.4605], ["Se", "4c", 0.3183, 0.25, 0.2102], ["Se", "4c", 0.4741, 0.25, 0.6293]], "relaxed_in": "r²SCAN+rVV10", "starting_structure": "a calculated one from the Alexandria database"}, "ground_state": {"method": "r²SCAN+rVV10", "program": "dft", "energy_above_hull_meV_per_atom": 13, "magnetic_order": "none"}, "notes_on_the_results": {"notes": ["Its lines under 50 cm⁻¹ aren't counted among the strongest, in the shares or in the efficiencies. They lie close to the laser's own line, and their areas go nearly as the inverse square of an unsure frequency. As calculated, and in percent of the strongest line above 50 cm⁻¹, those areas are 1 at 32, 27 at 39, 62 at 42 and 7 at 44 cm⁻¹.", "In the vibration at 162 cm⁻¹, with the largest move of an atom taken as 0.1 Å, the first-order changes of length include −0.05 to +0.10 Å for Sb–Se (2.65 to 3.13 Å long, and changing most at 2.65) and +0.03 to +0.12 Å for Bi–Se (2.81 to 3.09 Å long, and changing most at 2.86).", "For the three strongest lines above 50 cm⁻¹, the sites with at least 15% of the kinetic energy are: Se1 (31%), Se2 (30%) and Se3 (28%) in the Ag line at 162 cm⁻¹; Se2 (36%) and Se3 (32%) in the Ag line at 148 cm⁻¹; Se2 (62%) and Sb (16%) in the B1g line at 129 cm⁻¹. An element's sites are numbered in the structure's order.", "With a least direct gap of only 1.16 eV in r²SCAN+rVV10, the Raman strengths are rough, and in our test a gap of 1.2 eV gave ZnO the wrong strongest line. They grow fast as a gap narrows, so any error in the gap shows in them, and a laser of 2.33 eV that is near the real gap, or above it, gives other strengths, by resonance.", "The lowest frequency is too near zero to tell whether the crystal would distort, since for such a vibration a real one under 20 cm⁻¹ can't be told from an imaginary one.", "A separate calculation of its harmonic spectrum, by frozen waves, found no imaginary mode at its own wavevectors.", "The remaining notes are on the crystal's structure and ground state.", "Another structure of this formula, one from the Materials Project in space group Pnma too but with its atoms arranged differently, lies 8 meV per atom below the crystal."]}, "run_times": {"this_property": ["r²SCAN+rVV10 finite-difference Γ-point phonons with their ground state (20 atoms, 48 k-points): 4.6 min on 16 vCPUs (AMD EPYC).", "r²SCAN DFPT permittivity and Born charges with their ground state (20 atoms, 48 k-points, 144-point k-mesh for the density and further k-points of its own for the field's response): 6.6 min on 16 vCPUs (AMD EPYC).", "r²SCAN DFPT Raman tensors and χ⁽²⁾ with their ground state (20 atoms, 36 k-points, 240-point k-mesh for the density and further k-points of its own for the field's response): 28 min on 16 vCPUs (Intel Xeon).", "Together these used 10 vCPU-hours."]}}